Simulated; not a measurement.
{"formula": "Ba3Ta6Si4O26", "space_group": "P-62m", "property": "piezoelectric response", "method": {"name": "r²SCAN, from the Berry phases and stresses of strained cells, the Born charges and the vibrations at Γ, at 0 K", "program": "dft", "known_error": "In our tests of r²SCAN on three crystals like wurtzite, d₃₃ was 2 to 20% from the measured one, and a soft crystal's coefficients, or those whose electrons' and atoms' parts largely cancel, can be much further off."}, "notes": ["The coefficients are the independent ones of one domain, in Voigt's notation, with x along a and y in the plane of a and b. e is for a held strain, and d for a free crystal.", "The values leave out spin–orbit coupling.", "The remaining notes are on the crystal's structure and ground state.", "In a wide-gap oxide of Ti, V, Nb, Ta, Mo or W, the gap in r²SCAN is typically 0 to 15% below the measured edge of absorption, by our tests."], "structure": {"cell": {"a": 9.034, "c": 7.737}, "sites": [["Ba", "3f", 0.3972, 0, 0], ["Ta", "6i", 0.7618, 0, 0.256], ["Si", "4h", "1/3", "2/3", 0.2933], ["O", "2d", "1/3", "2/3", 0.5], ["O", "3f", 0.773, 0, 0], ["O", "3g", 0.7197, 0, 0.5], ["O", "6i", 0.1786, 0, 0.2676], ["O", "12l", 0.1826, 0.6948, 0.2151]], "relaxed_in": "r²SCAN", "starting_structure": "a measured one from the Crystallography Open Database"}, "values": {"largest_longitudinal_e_C_per_m2": 0.56, "largest_longitudinal_d_pC_per_N": 3.3, "largest_shear_d_pC_per_N": 6.6, "size_of_hydrostatic_d_pC_per_N": 0.0, "largest_longitudinal_g_mV_m_per_N": 17.8, "largest_thickness_coupling_k2_percent": 0.7, "largest_shear_thickness_coupling_k2_percent": 2.0, "largest_clamped_film_e31f_C_per_m2": 0.76, "largest_harvesting_figure_GPa": 3.2, "e_C_per_m2": {"e11": -0.56}, "d_pC_per_N": {"d11": -3.3}, "elastic_constants_GPa": {"C11": 261, "C12": 90.4, "C13": 18.5, "C33": 237, "C44": 64.8}}, "ground_state": {"method": "r²SCAN", "program": "dft", "energy_above_hull_meV_per_atom": 0, "magnetic_order": "none"}, "notes_on_the_results": {"notes": ["The longitudinal e is largest in size along a, at −0.56 C/m². Of that, +0.12 comes from the electrons with the atoms held, and −0.68 from the atoms' shifts.", "A plate's most nearly longitudinal thickness vibration has a coupling k² of up to 0.7%, with the plate's normal along a. Along it, the static permittivity with the cell held is 20.6, and the stiffness against stretching is 261 GPa. A shear thickness vibration's k² is up to 2.0%, with the normal along the lattice's [1 −1 0]. Its motion is along (x, y, z) = (0.50, 0.87, 0.00), with an e of 0.56 C/m² in size and a stiffness at zero field of 85.2 GPa. The static permittivity along that normal is 20.6.", "In a film that its substrate holds in the plane, the transverse coefficient e₃₁,f, which is the charge on its faces for a stretch in the plane, is up to 0.76 C/m² in size, with the film's normal along a. With that normal, e₃₁,f is +0.76 C/m² for a stretch along (x, y, z) = (0.00, 1.00, 0.00), against +0.04 for one across that. Of the +0.76, −0.16 comes from the electrons with the atoms held, and +0.92 from the atoms' shifts. The harvesting figure e₃₁,f²/ε is up to 3.2 GPa, with the normal along a, where the film's relative permittivity is 20.7.", "In size, the largest longitudinal d is 3.3 pC/N, along a. The largest voltage coefficient g of a plate with electrodes on its faces, which is d over the free crystal's permittivity, both along its normal, is 17.8 mV m/N, along a. The largest shear coefficient of any cut is 6.6 pC/N in size, with the field along the lattice's [1 −1 0], and the shear in a plane that contains the field. The crystal isn't polar, so an equal pressure on all sides gives no polarisation."]}, "run_times": {"this_property": ["r²SCAN DFPT Γ-point phonons, permittivity and Born charges with their ground state (39 atoms, 3×3×3 k-mesh, further k-points of its own for the field's response): 3.0 min on 16 vCPUs (AMD EPYC).", "r²SCAN single point with Berry-phase polarisation, 3 runs (39 atoms, 36 k-points): 2.3 to 5.1 min each on 4 vCPUs (AMD EPYC), summing to 13 min.", "r²SCAN single point with Berry-phase polarisation, 2 runs (39 atoms, 36 k-points): 89 to 92 s each on 16 vCPUs (AMD EPYC).", "Together these used 2.4 vCPU-hours."]}}